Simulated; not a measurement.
{"property": "migration barrier of a dopant or an impurity", "host": "GaAs", "host_structure": "zinc-blende", "guest": "Mo", "defect": "interstitial Mo", "charge": 0, "unpaired_electrons": 0, "choice_of_charge": "A rough first look in r²SCAN tried the charges +2, +1 and 0. This one was taken as the lowest of those over part of the gap. It needn't be the stable one at a given Fermi level.", "definition": "The highest point of the lowest path that was found on which the guest can travel without end in at least one direction, counted from the defect's lowest form (a form is a relaxed local minimum), at a fixed charge and spin. As for diffusion in equilibrium, the path needn't pass through that form, though a guest that starts there has to get out of it first. The guest may take a host atom's site while that atom stays beside it (within 3.3 Å for the lowest form, unless the path has a lower one, and about 4.7 Å on the way, or 0.3 Å more in the larger cell). It leaves out the energy to form the defect, and any trapping at others.", "method": "Plane-wave PAW DFT in our DFT code, on the host's r²SCAN lattice, with the supercell fixed and all atoms free. Forms were relaxed from many starts and joined by climbing-image elastic bands, in r²SCAN at 420 eV, in 64 sites with 2×2×2 k-points. The search then went on from its low forms and hops in 216 sites with one mean-value k-point. In all it took 204 relaxations and 120 bands in r²SCAN. r²SCAN's barrier is from single points on the deciding structures, at 520 eV with 2×2×2 k-points. HSE06's adds to each of those the change from r²SCAN to HSE06 in the 64-site cell, where both relaxed the forms and the bands. HSE06 had no search of its own. The barrier has no spin polarisation. Single points at 420 eV, with the searches' k-points, then tested the lowest form and the highest saddle against r²SCAN's triplet and, if that lay under 2.5 eV above, against a start with opposite spins. Warnings about magnetism can come from those. There is no zero-point, thermal, spin–orbit or added dispersion term.", "known_errors": "Against measured barriers of interstitials, r²SCAN missed 13 in covalent semiconductors, mostly silicon, by 0.11 eV on average (at worst 0.75 too low); 5 of H, Li and He in TiO₂, SnO₂ and In₂O₃ by 0.42 eV on average (at worst 1.15 too low); and 10 loosely measured ones, most in nitrides, by 0.43 eV on average (at worst 1.15 too low). HSE06 did about as well. None was of a halogen or in HfO₂, ZrO₂ or Al₂O₃, and a measured barrier can include trapping or be along a harder direction. The search can miss a lower form or path. A second one, with other random starts and twice the effort, moved 3 of 97 barriers by over 0.1 eV. VASP, on the same structures, came within 0.02 eV of 18 r²SCAN barriers of closed-shell defects in hosts with a gap, on average, and 0.11 at worst.", "doubts": ["Some of these results are doubtful; see the notes after them."], "migration_barrier_eV": {"r2SCAN": 2.06, "HSE06": 2.16}, "r2SCAN_barrier_is_for_travel": "in all three dimensions", "directions": {"about": "These are r²SCAN's as relaxed, and those by extent count from form A. Directions and planes are in the conventional cell, and stand for their equivalents, which together may span more dimensions than one path does. All but the lowest had a lighter search, and so are upper bounds.", "r2SCAN_barriers_by_extent_of_travel_eV": {"in all three dimensions": 2.04}}, "path": {"about": "Structures and energies here are r²SCAN's as relaxed, before the final single points, and energies count from form A. A letter stands for all of a form's copies by symmetry, and a hop may be taken either way. Up to five of the lowest forms are listed, with those on the path. Other atoms than those named may lie well off their sites.", "forms": {"A": {"r2SCAN_energy_eV": 0.0, "is": "Mo between the sites. Nearest to the guest are 4 Ga at 2.55 to 2.57 Å and 6 As at 2.86 to 2.87 Å."}, "B": {"r2SCAN_energy_eV": 0.74, "is": "Mo on a site of Ga, with a displaced Ga atom 2.4 Å from it. Nearest to the guest are 1 Ga at 2.44 Å and 4 As at 2.47 to 2.50 Å."}, "C": {"r2SCAN_energy_eV": 1.4, "is": "Mo between the sites. Nearest to the guest are 1 As at 2.23 Å and 3 Ga at 2.46 to 2.53 Å."}, "D": {"r2SCAN_energy_eV": 1.45, "is": "Mo between the sites. Nearest to the guest are 3 As at 2.50 Å, 3 Ga at 2.53 Å and 1 As at 2.99 Å."}, "E": {"r2SCAN_energy_eV": 1.54, "is": "Mo on a site of Ga, with a displaced Ga atom 2.7 Å from it. Nearest to the guest are 4 As at 2.43 to 2.51 Å and 1 Ga at 2.66 Å."}}, "hops": [{"hop": 1, "between": ["A", "C"], "largest_moves": "Mo by 2.3 Å", "r2SCAN_energies_along_it_eV": [0.0, 0.58, 1.47, 2.04, 1.95, 1.64, 1.52, 1.48, 1.41], "is_the_highest": true, "its_moments_or_occupations_change_on_the_way": true}], "a_sequence_of_hops_that_repeats": [1, 1], "at_the_highest_saddle": "Nearest to the guest are 1 Ga at 2.33 Å, 2 As at 2.42 to 2.45 Å, 1 As at 2.73 Å and 2 Ga at 2.77 to 2.78 Å."}, "other_spins_with_energies_over_this_lowest_form": [{"unpaired_electrons": 4, "lowest_form_eV": {"r2SCAN": 0.96, "HSE06": 0.97}, "top_of_its_path_eV": {"r2SCAN": 1.26, "HSE06": 1.27}}, {"unpaired_electrons": 2, "lowest_form_eV": {"r2SCAN_in_the_smaller_cell": 0.72}, "top_of_its_path_eV": {"r2SCAN_in_the_smaller_cell": 1.69}}], "r2SCAN_as_relaxed_by_sites_in_the_supercell_eV": {"64": 2.08, "216": 2.04, "64, for the larger cell's form and saddle": 2.08}, "structures": {"about": "The cells are the host's r²SCAN ones. The atoms are those within 4.5 Å of the guest, in Å from it, as r²SCAN relaxed them. The saddle needn't lie beside the lowest form.", "space_group": "F-43m (216)", "conventional_cell_ang": [[5.667, 0.0, 0.0], [0.0, 5.667, 0.0], [0.0, 0.0, 5.667]], "supercell_ang": [[0.0, 0.0, 17.001], [17.001, 0.0, 0.0], [0.0, 17.001, 0.0]], "lowest_form": ["Mo 0.00 0.00 0.00", "Ga 1.47 1.47 -1.47", "Ga -1.48 -1.48 -1.48", "Ga 1.48 -1.48 1.48", "Ga -1.48 1.48 1.48", "As 2.86 -0.01 0.00", "As -0.01 2.86 0.00", "As -0.01 0.00 -2.86", "As 0.00 0.00 2.86", "As 0.00 -2.87 0.00", "As -2.87 0.00 0.00"], "highest_saddle": ["Mo 0.00 0.00 0.00", "Ga -1.91 0.96 0.93", "As -0.16 -1.12 2.14", "As -0.16 2.17 -1.12", "As 2.43 -0.87 -0.89", "Ga 1.04 -2.53 0.46", "Ga 1.03 0.50 -2.54", "As -2.87 -0.84 -0.87", "Ga 1.15 0.49 3.40", "Ga 1.16 3.44 0.46", "As 2.49 1.92 1.88", "Ga -1.67 -2.34 -2.37", "Ga 3.94 0.51 0.48", "As -0.33 -3.88 -1.00", "As -0.33 -0.97 -3.90"]}, "notes_on_the_results": {"doubts": ["If the spin changes on the way, to 4 unpaired electrons, the barrier in r²SCAN could be as low as 1.26 eV. The crossing between the spins wasn't calculated.", "If the spin changes on the way, to 4 unpaired electrons, the barrier in HSE06 could be as low as 1.27 eV. The crossing between the spins wasn't calculated.", "If the spin changes on the way, to 2 unpaired electrons, the barrier in r²SCAN in the smaller cell could be as low as 1.69 eV. The crossing between the spins wasn't calculated."]}, "warnings_in_any_run_including_those_set_aside": {"cutoff_below_recommended": "The cutoff of 420 eV is below the recommended 500 eV.", "changed_orbitals": "An atom's p, d or f electrons moved to other orbitals or atoms between two SCF runs.", "neb_electronic_states": "The barrier may be based on energies from two different electronic states.", "neb_end_point": "The last end point has a residual force of 0.0796 eV/Å, so the barrier from this end point is underestimated.", "barrier_in_doubt": "The path is highest at an end point, so it has no barrier, to the accuracy of force_tolerance.", "changed_spin": "The magnetic moment of an atom or the cell changed by 0.8 Bohr magnetons between two SCF runs.", "lost_moment": "An atom or the cell lost its initial magnetic moment."}, "run_times": ["a first look at one charge, with several r²SCAN relaxations side by side, in our DFT code (65 atoms): 1,618 s on 16 vCPUs (AMD EPYC).", "a stretch of the search, which is many r²SCAN relaxations and elastic bands, in our DFT code, 6 runs (65 atoms): 820 to 6,536 s each on 16 vCPUs (AMD EPYC).", "r²SCAN single point, in our DFT code, 12 runs (65 atoms): 39 to 400 s each on 16 vCPUs (AMD EPYC).", "a stretch of the search, which is many r²SCAN relaxations and elastic bands, in our DFT code, 13 runs (65 to 217 atoms): 865 to 7,240 s each on 32 vCPUs (AMD EPYC, Intel Xeon).", "r²SCAN single point, at the higher cutoff and on the finer mesh, in our DFT code, 2 runs (217 atoms): 556 to 664 s each on 16 vCPUs (AMD EPYC).", "relaxations in r²SCAN and then in HSE06, in our DFT code, 3 runs (65 atoms): 225 to 1,336 s each on 16 vCPUs (AMD EPYC).", "elastic bands in r²SCAN and then in HSE06, with their ends' relaxations, in our DFT code (65 atoms): 2,033 s on 16 vCPUs (AMD EPYC).", "elastic bands in r²SCAN and then in HSE06, with their ends' relaxations, in our DFT code, 2 runs (65 atoms): 2,498 to 3,668 s each on 32 vCPUs (AMD EPYC).", "HSE06 single point, in our DFT code, 2 runs (65 atoms): 384 to 786 s each on 16 vCPUs (AMD EPYC).", "r²SCAN single points that test a closed shell against spin-polarised states, in our DFT code (217 atoms): 1,445 s on 32 vCPUs (AMD EPYC).", "r²SCAN and HSE06 single points that test a closed shell against spin-polarised states, in our DFT code, 2 runs (65 atoms): 2,309 to 2,832 s each on 16 vCPUs (AMD EPYC).", "r²SCAN and HSE06 single points that test a closed shell against spin-polarised states, in our DFT code, 2 runs (65 atoms): 1,471 to 1,806 s each on 32 vCPUs (AMD EPYC).", "r²SCAN single point, at the higher cutoff and on the finer mesh, in our DFT code, 3 runs (217 atoms): 665 to 824 s each on 32 vCPUs (AMD EPYC, Intel Xeon)."]}